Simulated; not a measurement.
{"formula": "La2YbNiPt2Pb3", "space_group": "Amm2", "property": "magnetic ground state among collinear orders", "method": {"name": "r²SCAN", "program": "dft", "known_error": "On compounds of Ce, Yb and the actinides in our tests, it told rightly whether a magnet has a net moment or is an antiferromagnet in 29 of 41, and gave moments to 30 of 43 that have no magnetic order. Its competing phases and elements may have used any of our builds. Put on one zero, their energies agreed within 0.13 meV per atom in nine of ten, but about one magnetic run in fifty ended in another state."}, "notes": ["The moments are spins alone, and a site's is that within a sphere whose radius is about 0.4 of its atom's shortest bond.", "The values with spin–orbit coupling rest on a further run, with no atom moved and the spins started along c. All the others leave it out.", "r²SCAN binds trivalent Yb too weakly, by about 0.6 eV for each Yb atom beyond its usual error, and divalent YbCl₂ by 0.4, in our tests against measurement. It also puts Yb's filled 4f levels too high, which narrows the gap of a compound of divalent Yb or closes it."], "caution": "Some of these results are doubtful; see the notes after them.", "structure": {"cell": {"a": 4.025, "b": 13.533, "c": 7.802}, "sites": [["La", "4d", 0, 0.2072, 0], ["Yb", "2a", 0, 0, 0.3822], ["Ni", "2a", 0, 0, 0.793], ["Pt", "4e", 0.5, 0.1654, 0.2927], ["Pb", "2b", 0.5, 0, 0.0432], ["Pb", "4e", 0.5, 0.1195, 0.6665]], "relaxed_in": "r²SCAN", "starting_structure": "a calculated one from the Open Quantum Materials Database"}, "values": {"magnetic_order": "antiferromagnetic", "kind_of_order_is_decided_in_this_method": false, "net_moment_μB_per_formula_unit": 0.0, "site_moments_μB": {"Yb": [0.24, -0.24]}, "with_spin_orbit": {"sizes_of_spin_moments_μB": {"Yb": 0.16}}, "without_it_on_the_same_k_points": {"sizes_of_spin_moments_μB": {"Yb": 0.24}}, "list_of_orders": [{"order": "the ground state's order (spins opposed in none of the Yb–Yb pairs at 4.03 Å and 2/3 at 7.81 Å)", "energy_meV_per_magnetic_atom": -0.3}, {"order": "no moments", "energy_meV_per_magnetic_atom": -0.2}, {"order": "parallel spins", "energy_meV_per_magnetic_atom": 0}, {"order": "spins opposed in all of the Yb–Yb pairs at 4.03 Å and none at 7.81 Å", "energy_meV_per_magnetic_atom": 0.5}]}, "ground_state": {"method": "r²SCAN", "program": "dft", "energy_above_hull_meV_per_atom": 4}, "notes_on_the_results": {"notes": ["By their coarse meshes of k-points, the list's energies can be several meV off.", "The magnetic order is undecided, since the lowest states are too close to rank with confidence. The values are for one of them. Spins are parallel out to 4.03 Å, and opposed in 2/3 of the Yb–Yb pairs at 7.81 Å and in none at 8.05 Å. The spins form alternating (011) layers, 6.8 Å apart. DFT often gives a metal weak moments that the real one lacks, so this one's may not be real.", "This is the lowest state found from seven collinear starts. The list's distances and energies, per Yb, are from rougher runs with fewer k-points, on the structure relaxed from parallel spins. With the full k-points, and relaxed only where that promised a gain, this state lies 0.4 meV per Yb below parallel spins. Relaxing this order promised next to no gain, so its structure is the one to which the parallel start relaxed. The list leaves out further states, from +0.8 up.", "Spin–orbit coupling takes the ground state's density of states at the Fermi level from 0.78 to 1.24 per eV per atom. So large a change may come from a sharp peak, and is then unreliable."]}}